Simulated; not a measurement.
{"formula": "Mg4RhIrGe2", "space_group": "P-6m2", "property": "surface energy and work function", "of": {"face": "(1 0 -1 0)", "terminations": ["half a plane of Ge, with Mg2Rh at 1.23 Å beneath it as cut", "half a plane of Ge, with Mg2Ir at 1.23 Å beneath it as cut"]}, "method": {"name": "r²SCAN on a slab", "program": "dft", "known_error": "In our r²SCAN tests, work functions were 0.2 eV too low on average and up to 0.7 (37 faces of 16 crystals), and five elements' mean surface energies within 21% of measurement; compounds' are untested."}, "notes": ["The surface stress is rough: in our test on one face of a metal, it went from 0.8 to 1.9 N/m with the mesh and the thickness.", "The cut leaves half of one plane on each side, and a face that ends in a whole plane can have very different values.", "The cut breaks 21.4 Mg–Ge (2.86 to 2.87 Å), 5.3 Mg–Ir (2.86 Å), 5.3 Mg–Mg (2.86 Å), 5.3 Mg–Rh (2.87 Å), 2.7 Ir–Ge (2.47 Å) and 2.7 Rh–Ge (2.47 Å) bonds per nm², for the two new faces together.", "The slab's two sides differ, so its energy and stress are their means, and any pair of numbers is in the order of the terminations.", "The slab is bare and stoichiometric. A learned potential (PET-OMat) chose its cut and starting positions, from which r²SCAN relaxed it, with its middle held. A reconstruction may have been missed, and no other thickness was tried.", "The values leave out spin–orbit coupling."], "caution": "Some of these results are doubtful; see the notes after them.", "values": {"mean_surface_energy_J_per_m2": 1.28, "work_function_eV": [4.1, 4.05], "mean_tensile_surface_stress_averaged_over_directions_N_per_m": 1.4, "outer_atoms_move_out_from_slab_middle_A": [{"Ge": -0.17}, {"Ge": -0.14}]}, "structure": {"cell": {"a": 4.271, "c": 8.757}, "sites": [["Mg", "2g", 0, 0, 0.3335], ["Mg", "2h", "1/3", "2/3", 0.1679], ["Rh", "1a", 0, 0, 0], ["Ir", "1d", "1/3", "2/3", 0.5], ["Ge", "1e", "2/3", "1/3", 0], ["Ge", "1f", "2/3", "1/3", 0.5]], "relaxed_in": "r²SCAN", "starting_structure": "a calculated one from the Open Quantum Materials Database", "slab": {"atoms": 24, "thickness_A": 11.1, "surface_cell": {"a": 4.27, "b": 8.76, "gamma": 90.0}}}, "ground_state": {"method": "r²SCAN", "program": "dft", "energy_above_hull_meV_per_atom": 1, "magnetic_order": "none"}, "notes_on_the_results": {"notes": ["The final run, on a finer mesh than the relaxation's, leaves forces of up to 0.09 eV/Å, so the moves are rough.", "Another cut of this face gives 1.43 J/m², as the mean of its two sides."]}, "run_times": {"this_property": ["The learned potential PET-OMat, first guess at the structure, which DFT may not use (8 atoms): 8 s on 4 vCPUs (AMD EPYC).", "The learned potential PET-OMat, screening and relaxations of candidate slabs, 3 runs (at most 112 atoms): from 44 s (1 face) to 6.3 min (13 faces) on 16 vCPUs (AMD EPYC), summing to 8.1 min.", "r²SCAN relaxation in a fixed cell, 5 runs (cell with vacuum): from 20 s (16 atoms, 81 k-points, 4 steps) to 3.0 min (48 atoms, 20 k-points, 6 steps) on 16 vCPUs, summing to 5.6 min.", "r²SCAN single point, 6 runs: from 8 s (16 atoms, 169 k-points, cell with vacuum) to 84 s (48 atoms, 42 k-points, cell with vacuum) on 16 vCPUs, summing to 4.6 min.", "r²SCAN single point, 3 runs (8 atoms): from 42 s (1,352 k-points) to 4.2 min (1,560 k-points) on 4 vCPUs (Intel Xeon), summing to 7.2 min.", "Together these used 5.4 vCPU-hours.", "These runs were for 5 cuts of its faces together."]}}